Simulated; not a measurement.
{"formula": "Sr2SnSe5", "space_group": "P2_12_12", "property": "a calculation that gave no result", "of": "relaxed structure and ground state", "method": {"name": "HSE06", "program": "VASP 6.6.1", "in_general": "The crystal is relaxed with density functional theory in VASP, a plane-wave PAW code, using HSE06, a hybrid functional with a quarter of exact exchange at short range, with spin. DFT starts from a learned potential's guess (PET-MAD or PET-OMat) where that lies near the starting structure, and from the starting structure too where the guess goes far. A few collinear magnetic orders are tried wherever a moment survives, and the relaxation keeps the starting symmetry unless such an order lowers it. All this is at 0 K, for perfectly ordered crystals, without zero-point energy, spin–orbit coupling, a Hubbard U or long-range dispersion forces. VASP gives the energies, forces and stresses, and our own optimiser moves the atoms and the cell, with the stress corrected for the finite cutoff."}, "notes": ["Its times may leave out other runs that it had begun."], "structure": {"relaxed_in": null, "starting_structure": "a measured one from the Crystallography Open Database", "before_relaxation": {"space_group": "P2_12_12", "cell": {"a": 12.057, "b": 16.583, "c": 8.639}, "sites": [["Sr", "4c", 0.1148, 0.1787, 0.2545], ["Sr", "4c", 0.1172, 0.1793, 0.7584], ["Sr", "4c", 0.2457, 0.4294, 0.2415], ["Sr", "4c", 0.247, 0.4291, 0.7404], ["Sn", "4c", 0.053, 0.6034, 0.5], ["Sn", "4c", 0.0927, 0.674, 0.9855], ["Se", "2a", 0, 0, 0.3489], ["Se", "2a", 0, 0, 0.8433], ["Se", "2b", 0, 0.5, 0.273], ["Se", "2b", 0, 0.5, 0.7204], ["Se", "4c", 0.0579, 0.8914, 0.5117], ["Se", "4c", 0.061, 0.8933, 0.0115], ["Se", "4c", 0.1179, 0.3254, 0.9945], ["Se", "4c", 0.1279, 0.3186, 0.495], ["Se", "4c", 0.1309, 0.7389, 0.723], ["Se", "4c", 0.1333, 0.7482, 0.2344], ["Se", "4c", 0.2424, 0.0731, 0.5132], ["Se", "4c", 0.2454, 0.5698, 0.9876]]}}, "notes_on_the_results": {"notes": ["The cell is over our size limit for HSE06 in VASP, which counts its volume, electrons and k-points."]}, "run_times": {"this_calculation": ["The learned potential PET-MAD, first guess at the structure, which DFT may not use (64 atoms): 13 s on 4 vCPUs (AMD EPYC).", "VASP, r²SCAN single point, 2 runs (64 atoms): 30 min (4 k-points, spin-polarised, light settings) and 33 min (12 k-points) on 16 vCPUs (AMD EPYC).", "The learned potential PET-OMat, finite-difference Hessian to precondition DFT's relaxation (64 atoms): 15 s on 4 vCPUs (Intel Xeon).", "VASP, r²SCAN relaxation (64 atoms, 4 k-points, 4 steps): 77 min on 16 vCPUs (AMD EPYC).", "Together these used 37 vCPU-hours."]}}